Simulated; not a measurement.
{"formula": "LiInP2O7", "space_group": "P2_1", "property": "piezoelectric response", "method": {"name": "r²SCAN, from the Berry phases and stresses of strained cells, the Born charges and the vibrations at Γ, at 0 K", "program": "dft", "known_error": "In our tests of r²SCAN on three crystals like wurtzite, d₃₃ was 2 to 20% from the measured one, and a soft crystal's coefficients, or those whose electrons' and atoms' parts largely cancel, can be much further off."}, "notes": ["The coefficients are the independent ones of one domain, in Voigt's notation, with x along a and y in the plane of a and b. e is for a held strain, and d for a free crystal. Both change sign in the inverted crystal.", "The remaining notes are on the crystal's structure and ground state.", "The gap in r²SCAN is typically 20 to 30% too narrow, by our tests."], "values": {"largest_longitudinal_e_C_per_m2": 0.12, "largest_longitudinal_d_pC_per_N": 1.3, "largest_shear_d_pC_per_N": 3.5, "size_of_hydrostatic_d_pC_per_N": 0.7, "largest_longitudinal_g_mV_m_per_N": 25.2, "largest_thickness_coupling_k2_percent": 0.3, "largest_shear_thickness_coupling_k2_percent": 0.7, "largest_clamped_film_e31f_C_per_m2": 0.18, "largest_harvesting_figure_GPa": 0.61, "e_C_per_m2": {"e14": 0.15, "e16": 0.08, "e21": 0.11, "e22": -0.04, "e23": 0.09, "e25": -0.02, "e34": 0.09, "e36": -0.07}, "d_pC_per_N": {"d14": 3.5, "d16": 2.1, "d21": 1.0, "d22": -1.0, "d23": 0.8, "d25": -0.1, "d34": 1.6, "d36": -1.0}, "elastic_constants_GPa": {"C11": 115, "C12": 39.6, "C13": 46.8, "C22": 112, "C23": 50.2, "C33": 116, "C44": 49.0, "C55": 35.0, "C66": 55.4, "C15": -25.6, "C25": -23.4, "C35": -20.7, "C46": -9.4}}, "structure": {"cell": {"a": 4.915, "b": 8.461, "c": 7.098, "beta": 109.65}, "sites": [["Li", "2a", 0.1883, 0, 0.1676], ["In", "2a", 0.2165, 0.3579, 0.2326], ["P", "2a", 0.2012, 0.0706, 0.5776], ["P", "2a", 0.4039, 0.6771, 0.0314], ["O", "2a", 0.0682, 0.5444, 0.3697], ["O", "2a", 0.1377, 0.1524, 0.3766], ["O", "2a", 0.2101, 0.8226, 0.9934], ["O", "2a", 0.2336, 0.5234, 0.0047], ["O", "2a", 0.3658, 0.9183, 0.5802], ["O", "2a", 0.3915, 0.1751, 0.0885], ["O", "2a", 0.4051, 0.1939, 0.7365]], "relaxed_in": "r²SCAN", "starting_structure": "a calculated one from the Materials Project"}, "ground_state": {"method": "r²SCAN", "program": "dft", "energy_above_hull_meV_per_atom": 0, "magnetic_order": "none"}, "notes_on_the_results": {"notes": ["The longitudinal e is largest in size along (x, y, z) = (0.63, 0.55, 0.55), at +0.12 C/m². Of that, −0.10 comes from the electrons with the atoms held, and +0.22 from the atoms' shifts, to which the vibration at 926 cm⁻¹ (80% O and 20% P, by kinetic energy) gives +0.15.", "A plate's most nearly longitudinal thickness vibration has a coupling k² of up to 0.3%, with the plate's normal along (x, y, z) = (0.61, 0.44, 0.66). Along it, the static permittivity with the cell held is 6.0, and the stiffness against stretching is 84 GPa. A shear thickness vibration's k² is up to 0.7%, with the normal along (x, y, z) = (0.67, 0.00, 0.74). Its motion is along (x, y, z) = (0.00, 1.00, 0.00), with an e of 0.12 C/m² in size and a stiffness at zero field of 42.5 GPa. The static permittivity along that normal is 6.2.", "In a film that its substrate holds in the plane, the transverse coefficient e₃₁,f, which is the charge on its faces for a stretch in the plane, is up to 0.18 C/m² in size, with the film's normal along (x, y, z) = (0.82, 0.30, 0.49). With that normal, e₃₁,f is −0.18 C/m² for a stretch along (x, y, z) = (0.11, 0.76, −0.64), against +0.08 for one across that. Of the −0.18, +0.09 comes from the electrons with the atoms held, and −0.27 from the atoms' shifts, to which the vibration at 926 cm⁻¹ (80% O and 20% P, by kinetic energy) gives −0.19. The harvesting figure e₃₁,f²/ε is up to 0.61 GPa, with the normal along (x, y, z) = (0.80, 0.31, 0.50), where the film's relative permittivity is 6.1.", "In size, the largest longitudinal d is 1.3 pC/N, along (x, y, z) = (0.69, 0.51, 0.51). The largest voltage coefficient g of a plate with electrodes on its faces, which is d over the free crystal's permittivity, both along its normal, is 25.2 mV m/N, along (x, y, z) = (0.69, 0.52, 0.50). The largest shear coefficient of any cut is 3.5 pC/N in size, with the field along (x, y, z) = (−0.99, 0.00, 0.10), and the shear in the plane normal to the field. The hydrostatic coefficient, which is the polarisation that an equal pressure on all sides gives, is 0.7 pC/N in size. For a field along the polar axis, in whichever sense gives the larger result, the least of the three principal strain coefficients is −1.0 pC/N."]}, "run_times": {"this_property": ["r²SCAN DFPT Γ-point phonons, permittivity and Born charges with their ground state (22 atoms, 40 k-points, further k-points of its own for the field's response): 58 s on 16 vCPUs (AMD EPYC).", "r²SCAN single point with Berry-phase polarisation, 5 runs (22 atoms, 60 k-points): 24 to 26 s each on 4 vCPUs (AMD EPYC), summing to 2.1 min.", "r²SCAN single point with Berry-phase polarisation, 4 runs (22 atoms, 60 k-points): 9 to 12 s each on 16 vCPUs, summing to 43 s.", "Together these used 35 vCPU-minutes."]}}